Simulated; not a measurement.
{"property": "core-level binding energies and their shifts (XPS)", "surface": "bare Mo(110)", "species": "SiMe3(NMe2) ((dimethylamino)trimethylsilane), adsorbed whole. Its N is bonded to 1 Mo of the surface.", "structure_from": "r²SCAN+rVV10 in our DFT code relaxed it, after a search with a learned potential. It's the lowest structure found in which the adsorbate stays whole, but the search also met a lower product of a reaction. In that functional it lies at -1.33 eV from the clean slab and the free adsorbate.", "series": ["Core levels after adsorption of trimethylsilyl compounds, Me3SiX, on bare Mo(110), changing the group X", "Core levels after adsorption of SiMe3(NMe2) on the close-packed faces of bare metals, changing the metal", "Core levels after adsorption of SiMe3(NMe2) on the metals, nitrides and oxides that meet in selective deposition, changing the surface"], "slab": "The slab was cut from the bulk crystal, with 4 atomic layers. The lowest 2 are held at the bulk's places. Here its cell has 64 Mo, Si, 5 C, 15 H and N in all, on 1.12 nm², which makes 0.89 of the added species per nm².", "definition": "A binding energy is the energy that takes one electron out of that atom's core shell, with the other electrons relaxed and the nuclei held, as in the main line of an X-ray photoelectron spectrum (XPS). It counts from the Fermi level. For a shift from a gas, the clean face's work function is added. A shift is this line less the other, so that a positive one is a higher binding energy. Its initial-state part is the change in the depth of the shell's Kohn–Sham level without a hole, and its final-state part is the rest, which is negative where the hole is better screened. Satellites, multiplets and vibrations are left out.", "method": "Plane-wave PAW DFT in VASP 6.6.1, in r²SCAN, RPBE and PBEsol, all on that one structure, with a cutoff of 450 eV, real-space projectors, Gaussian smearing of 0.15 eV, a Γ-centred 3×3 mesh, and the Coulomb kernel cut off across the vacuum. The PAW files are Mo_sv, Si_GW, C, H and N_GW. Each energy is the difference of two self-consistent total energies, with and without the hole (ΔSCF). The hole is spherical and has no spin, and the rest of the core is frozen. The runs have no spin. The electron goes to the Fermi level. Our own classical correction, for a charge and its mirror image with the calculated dipole, takes out the repulsion of the hole's periodic images. Charges are Bader's, from critic2, and count the hole's own. They're only a rough guide to a shift, since a hole makes its atom's basin swell, and the border between two atoms of one element moves easily. So a species' gain of Bader electrons overstates what the hole draws from the slab, most of all where its atom is bonded to the surface. A bond here is a distance within about 0.4 Å of the sum of two covalent radii.", "scale": "The calculation gives only differences, so each functional is made to match one measured line of each element, which no shift depends on: Si 2p3/2 at 107.1 eV in SiH4 gas (our estimate from the 107.3 eV that Ozaki et al., 2016 give for Si 2p, which we take for the doublet's centre); N 1s at 405.52 eV in NH3 gas (as given by Jana and Herbert, 2023); C 1s at 290.84 eV in CH4 gas (as given by Wang and Chong, 2025); Mo 3d5/2 at 227.9 eV from the Fermi level in molybdenum (as given by the X-Ray Data Booklet).", "known_errors": "Our lab check was on faces of metals, clean and with atoms or small molecules. r²SCAN missed 19 measured shifts of the substrate's own top atoms by 0.07 eV on average, or 20% of their mean size (RPBE by 0.06 eV and PBEsol by 0.06 eV), and by 0.1 at most, and had the right sign in 15 of the 15 of 0.2 eV or more. It missed 34 binding energies by 0.20 eV on average, or 0.05% (RPBE by 0.26 eV and PBEsol by 0.27 eV), and by 0.7 at most. In a change of those from one species or surface to another it missed by 0.29 eV, or 23% of the changes' mean size. That met our own marks. It had no case like this one, with such a species on this sort of substrate, so these values' errors may be larger. On the molecules by which we chose the PAW files, r²SCAN's shifts differed on average from those of all-electron PySCF, whose whole core relaxes, by 0.18 eV for Si (7%; 6 molecules; 0.11 eV in the final-state part alone), 0.04 eV for N (1%; 8 molecules; 0.02 eV in the final-state part alone), 0.05 eV for C (1%; 10 molecules; 0.03 eV in the final-state part alone) and 0.17 eV for Mo (3%; 4 molecules; 0.04 eV in the final-state part alone). In tests on Al, Cu or Ru, a line moved by 0.02 eV on average and 0.07 at most with the holes twice as far apart, at the same coverage (6 holes, in PBEsol); by 0.01 eV on average and 0.02 at most with a finer k-mesh (6 holes, in PBEsol); by 0.04 eV on average and 0.14 at most with a cutoff of 600 eV and exact projectors (6 holes, in r²SCAN). At the top of a tall species the holes' distance moved one by 0.11 eV. No thicker slab of a metal was tested. No shift of a surface species from a free molecule was checked against measurements, and such a one also has the error of the face's vacuum level. The lines are for this coverage, and include the field of the species in the other cells. In three PBEsol tests outside metals, a quarter of the coverage moved a line by 0.14 to 0.37 eV, or 14 to 27% of the species' change to the vacuum level. A line also depends on its structure: bonds 0.02 Å shorter moved one molecule's Hf 4f by 0.22 eV.", "substrate": {"about": "Its own lines are of a hole in a supercell of 64 atoms of the bulk crystal, at the slab's calculated lattice. The scales' crystals have lattices of their own, so even a pure metal's line can differ a little from the one that sets its scale.", "binding_energy_eV": {"Mo 3d5/2": {"r²SCAN": 227.9, "RPBE": 227.9, "PBEsol": 227.9}}, "clean_face's_work_function_eV": {"r²SCAN": 4.63, "RPBE": 4.45, "PBEsol": 4.74}, "work_function_with_the_species_in_r²SCAN_eV": 3.24}, "lines": [{"line": "Si 2p3/2", "atom": "Si1", "which_is": "Si in SiMe3(NMe2), bonded to N and 3 C", "atoms_like_it_with_itself": 1, "bond_lengths_ang": {"N": [1.82], "C": [1.86, 1.86, 1.88]}, "height_over_the_clean_face's_outermost_heavy_atom_ang": 3.5, "doubt": "With a hole in every cell the work function is under 2 eV, so the species probably draws too many electrons. In one such test, putting the holes twice as far apart cut those by 30%, and the line by 0.11 eV.", "binding_energy_eV": {"r²SCAN": 101.46, "RPBE": 101.39, "PBEsol": 101.31}, "shifts": [{"from": "free SiMe3(NMe2)'s Si bonded to N and 3 C", "eV": {"r²SCAN": 0.24, "RPBE": 0.05, "PBEsol": 0.19}, "initial-state_part_in_r²SCAN_eV": 2.1, "final-state_part_in_r²SCAN_eV": -1.86}], "in_r²SCAN": {"bader_charge_without_and_with_the_hole_e": [2.84, 2.03], "species'_gain_of_bader_electrons_with_the_hole": 0.43, "correction_for_the_hole's_images_already_included_eV": -0.08}}, {"line": "N 1s", "atom": "N2", "which_is": "N in SiMe3(NMe2), bonded to 2 C and Si, and to Mo of the surface", "atoms_like_it_with_itself": 1, "bond_lengths_ang": {"C": [1.48, 1.48], "Si": [1.82], "surface Mo": [2.43]}, "height_over_the_clean_face's_outermost_heavy_atom_ang": 2.5, "binding_energy_eV": {"r²SCAN": 399.69, "RPBE": 399.66, "PBEsol": 399.74}, "shifts": [{"from": "free SiMe3(NMe2)'s N bonded to 2 C and Si", "eV": {"r²SCAN": 0.59, "RPBE": 0.41, "PBEsol": 0.59}, "initial-state_part_in_r²SCAN_eV": 3.05, "final-state_part_in_r²SCAN_eV": -2.46}], "in_r²SCAN": {"bader_charge_without_and_with_the_hole_e": [-1.46, -1.32], "species'_gain_of_bader_electrons_with_the_hole": 0.43, "correction_for_the_hole's_images_already_included_eV": -0.03}}, {"line": "C 1s", "atom": "C3", "which_is": "C in SiMe3(NMe2), bonded to 3 H and N", "atoms_like_it_with_itself": 2, "bond_lengths_ang": {"H": [1.09, 1.1, 1.11], "N": [1.48]}, "height_over_the_clean_face's_outermost_heavy_atom_ang": 2.9, "binding_energy_eV": {"r²SCAN": 285.88, "RPBE": 285.81, "PBEsol": 285.75}, "shifts": [{"from": "free SiMe3(NMe2)'s C bonded to 3 H and N", "eV": {"r²SCAN": -0.64, "RPBE": -0.83, "PBEsol": -0.65}, "initial-state_part_in_r²SCAN_eV": 2.04, "final-state_part_in_r²SCAN_eV": -2.68}], "in_r²SCAN": {"bader_charge_without_and_with_the_hole_e": [0.26, -0.81], "species'_gain_of_bader_electrons_with_the_hole": 0.46, "correction_for_the_hole's_images_already_included_eV": -0.02}}, {"line": "C 1s", "atom": "C4", "which_is": "C in SiMe3(NMe2), bonded to 3 H and Si", "atoms_like_it_with_itself": 3, "bond_lengths_ang": {"H": [1.09, 1.1, 1.1], "Si": [1.86]}, "height_over_the_clean_face's_outermost_heavy_atom_ang": 3.3, "binding_energy_eV": {"r²SCAN": 284.42, "RPBE": 284.4, "PBEsol": 284.35}, "shifts": [{"from": "free SiMe3(NMe2)'s C bonded to 3 H and Si", "eV": {"r²SCAN": -0.63, "RPBE": -0.81, "PBEsol": -0.65}, "initial-state_part_in_r²SCAN_eV": 1.74, "final-state_part_in_r²SCAN_eV": -2.37}], "in_r²SCAN": {"bader_charge_without_and_with_the_hole_e": [-0.79, -1.48], "species'_gain_of_bader_electrons_with_the_hole": 0.43, "correction_for_the_hole's_images_already_included_eV": -0.05}}, {"line": "Mo 3d5/2", "atom": "Mo5", "which_is": "surface Mo bonded to 10 Mo, and to N of the species", "atoms_like_it_with_itself": 1, "bond_lengths_ang": {"Mo": "2.72 to 3.18", "species N": [2.43]}, "height_over_the_clean_face's_outermost_heavy_atom_ang": 0.1, "binding_energy_eV": {"r²SCAN": 227.8, "RPBE": 227.78, "PBEsol": 227.79}, "shifts": [{"from": "the substrate's own line", "eV": {"r²SCAN": -0.09, "RPBE": -0.12, "PBEsol": -0.1}, "initial-state_part_in_r²SCAN_eV": 0.07, "final-state_part_in_r²SCAN_eV": -0.16}], "in_r²SCAN": {"bader_charge_without_and_with_the_hole_e": [0.16, -0.27], "correction_for_the_hole's_images_already_included_eV": 0.0}}], "agreement_of_the_functionals": {"shifts_whose_sign_they_agree_on": 3, "shifts_whose_sign_they_disagree_on": 0, "other_shifts_within_0.1_eV_of_zero_in_one_or_more": 2, "their_mean_span": "0.16 eV, or 35% of the shifts' mean size"}, "clean_face's_top_atoms'_binding_energies_in_r²SCAN_eV": ["Mo bonded to 10 Mo, 0.0 Å deep: 227.71", "Mo bonded to 14 Mo, 2.1 Å deep: 228.03"], "structure": {"about": "In Å, with z along the outward normal. The atoms with lines are numbered, and the rest of the species and the slab's nearest atoms follow.", "cell_ang": [[10.891, 0.0, 0.0], [-3.63, 10.268, 0.0], [0.0, 0.0, 23.0]], "atoms": ["Si1 0.00 0.00 0.00", "N2 -1.24 0.87 -1.01", "C3 -2.59 0.37 -0.67", "C4 -0.07 -1.84 -0.28", "Mo5 -0.89 0.62 -3.40", "H 0.52 -2.16 -1.15", "H 0.41 -2.33 0.58", "H -1.08 -2.25 -0.37", "C 1.71 0.67 -0.31", "H 2.35 0.39 0.54", "H 1.77 1.75 -0.42", "H 2.20 0.20 -1.18", "C -0.41 0.32 1.80", "H -0.36 1.38 2.08", "H 0.33 -0.21 2.41", "H -1.39 -0.06 2.10", "C -1.23 2.31 -0.67", "H -2.69 -0.69 -0.87", "H -3.35 0.93 -1.25", "H -2.84 0.57 0.39", "H -0.25 2.76 -0.87", "H -1.50 2.48 0.38", "H -2.01 2.84 -1.26", "Mo -1.81 3.21 -3.54", "Mo -3.64 0.62 -3.54", "Mo 1.82 0.64 -3.51", "Mo 0.00 -1.95 -3.52", "Mo -1.80 -0.66 -5.66", "Mo 0.01 1.90 -5.66", "Mo 0.94 3.22 -3.56", "Mo -2.73 -1.97 -3.56", "Mo 0.90 -0.65 -5.65", "Mo -2.70 1.90 -5.65", "Mo 2.75 -1.95 -3.55", "Mo -6.34 0.62 -3.55", "Mo -2.71 5.76 -3.55", "Mo -4.55 3.20 -3.54"]}, "run_times": ["the ground state of a slab in VASP, in PBEsol and then RPBE and then r²SCAN (86 atoms): 1,964 s on 16 vCPUs (Intel Xeon).", "a core hole of a slab in VASP, in PBEsol and then RPBE and then r²SCAN, 5 runs (86 atoms): 2,247 to 4,642 s each on 16 vCPUs (AMD EPYC, Intel Xeon)."]}